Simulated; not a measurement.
{"material": "amorphous SiO₂/largely crystalline HfO₂ with an oxide layer of 75% Na and 25% Li", "family": "dipole layers between amorphous silica and largely crystalline hafnia", "design": {"dopant": "Li", "codopant": "Na", "share": 75}, "added_cations_1e14_per_cm2": {"Li": 1.81, "Na": 5.44}, "method": "Learned potentials made this structure. NEP89 quenched the two films, and PET-MAD relaxed them, and then, with every mass set to 25 u, melted the middle of the stack at 5000 K, held it at 3200 K for 4.5 ps, cooled it to 1400 K in 9 ps and then to 100 K, and relaxed it. r²SCAN at 500 eV (PAW, Γ point, dipole correction) then relaxed it for up to 12 steps, towards 0.12 eV/Å. Atoms tagged 0 stayed where the potentials put them, and those tagged 2 moved as one body. The undoped stacks' and crystalline oxides' values were calculated beforehand in the DFT code, with the same PAW files. A threshold shift is the vacuum step of a blank, which is the same stack with a layer of HfO₂, less this stack's.", "check_against_measurements": "This method missed its check: for six elements, differences between mean shifts were 0.32 V off, where 0.25 was allowed and predicting no change gives 0.44. That supports a large change's direction, and not its size. The other quantities are unchecked. No measured shift was compared for Li. No measured shift was compared for Na.", "limits": "There is no silicon channel, gate metal or fixed charge, and the layer was put at the interface by hand. The potentials have no explicit long-range electrostatics. PET-MAD's energies favour large dipoles more than r²SCAN's do, so it probably exaggerates differences between layers. The slab's free faces can set its gap. The melt's height is fixed by an assumed volume for each oxide, which the added thickness mostly repeats.", "note": "This is one small glass. Its step scatters from glass to glass by 0.6 to 1.2 V, depending on the layer, so only the mean of many is a prediction. A state's shares are as the DFT code divides it among the atoms, and another division would give other shares.", "zero_of_the_shifts": "The blank only adds HfO₂ to HfO₂, which should shift nothing, yet its vacuum step lies 0.26 ± 0.05 V from that of the stack with no layer, for an unknown cause. So the zero of these shifts is unsure by about that much, and those from the blank were mostly more negative than the measured ones.", "threshold_shift_of_all_cells_V": {"mean": -1.454, "standard_error": 0.088, "cells": 125, "mean_from_the_stack_with_no_layer": -1.189}, "r2SCAN": {"vacuum_step_hafnia_less_silica_eV": 0.885, "slab_gap_eV": 3.383, "highest_filled_state_shares": {"O": 0.95, "Si": 0.0, "Hf": 0.05, "Na": 0.0, "Li": 0.0}, "lowest_empty_state_shares": {"O": 0.68, "Si": 0.27, "Hf": 0.0, "Na": 0.03, "Li": 0.02}, "threshold_shift_V": -2.53, "largest_force_left_eV_per_angstrom": 0.106, "dopants": {"Li": {"effective_coordination_number": 3.19, "oxygen_bond_angstrom": 1.934, "share_of_its_oxygens_on_Si": 1.0, "share_of_its_oxygens_on_Hf": 0.29}, "Na": {"effective_coordination_number": 4.13, "oxygen_bond_angstrom": 2.444, "share_of_its_oxygens_on_Si": 0.65, "share_of_its_oxygens_on_Hf": 0.58}}, "Si_O_Si_bridges": 42, "oxygens_on_one_Si": 12, "O_O_bonds": 0}, "structure_from_the_learned_potentials": {"cell_angstrom": [10.5, 10.5, 28.0], "elements": "O O O O O O Si Si Si O O O Si O Si Si Si Si O O O O O Si O O O Si O O Si O O O Si O O O Si O O Si O O O O O Si Si O Si O O O O O Si O O Si O Si O Si Si Si O O Si O O O O Hf Hf O Hf Hf O O Hf O O O Hf O O O O O O O Hf O Hf O O O O O Hf Hf O O O Hf Hf Hf O Hf O Hf O O O Hf O Hf O O O O O Hf O O O O O Hf O O Hf O Hf O O O Hf O O Hf Hf O Na Na Na Na O O Na O O Li Li Na", "tags": "110011000000110100011000011101011011011011000001000010111000010101010111122221121222212121222121212221222112111121121212212111122212111111112212111111111111", "positions_angstrom": [[8.961, 6.691, 13.02], [2.966, 5.205, 10.461], [2.245, 6.961, 6.085], [9.739, 0.756, 5.298], [0.668, 1.079, 11.186], [7.397, 10.174, 9.968], [4.377, 3.445, 6.866], [8.325, 4.834, 6.647], [2.793, 5.748, 7.013], [3.972, 4.904, 6.234], [1.731, 2.239, 8.937], [9.006, 8.667, 5.626], [7.735, 1.983, 16.143], [2.331, 0.243, 15.407], [6.05, 4.673, 8.875], [7.853, 0.271, 11.424], [5.438, 9.182, 6.703], [8.047, 7.608, 6.423], [8.058, 1.578, 7.069], [1.637, 3.343, 11.388], [3.661, 7.779, 10.618], [2.16, 9.079, 7.836], [0.265, 2.458, 6.875], [9.608, 6.411, 8.658], [4.755, 3.789, 8.427], [7.13, 3.858, 9.838], [0.707, 5.691, 12.055], [0.322, 9.995, 11.471], [3.973, 8.956, 6.027], [8.778, 4.333, 11.905], [6.451, 1.424, 6.947], [8.006, 1.876, 11.335], [3.346, 7.451, 14.086], [10.213, 9.863, 7.506], [9.541, 5.818, 11.847], [9.845, 3.037, 9.911], [1.187, 9.284, 5.428], [5.446, 5.908, 9.708], [3.472, 5.828, 14.393], [9.506, 5.06, 7.759], [9.382, 6.192, 10.237], [2.08, 4.869, 11.781], [5.422, 9.258, 8.346], [1.712, 4.614, 7.485], [3.032, 2.526, 6.753], [6.487, 8.022, 6.296], [5.645, 2.652, 6.235], [3.866, 6.424, 9.86], [9.346, 2.083, 6.209], [3.34, 6.514, 8.326], [2.411, 8.58, 6.3], [6.914, 4.845, 7.494], [6.629, 10.421, 12.436], [8.411, 7.38, 8.032], [0.599, 9.383, 9.98], [9.211, 10.035, 11.867], [0.803, 2.426, 10.331], [0.404, 7.352, 8.429], [8.251, 6.157, 5.71], [1.647, 2.975, 7.507], [6.047, 0.08, 6.143], [5.027, 0.416, 12.202], [5.942, 1.275, 8.48], [8.41, 3.306, 10.702], [10.173, 9.781, 5.885], [5.93, 10.428, 9.369], [8.738, 3.546, 5.725], [4.805, 0.087, 10.518], [0.667, 8.96, 8.449], [8.188, 3.536, 16.166], [1.134, 9.314, 12.627], [3.159, 4.989, 12.969], [2.109, 5.49, 15.194], [2.067, 4.293, 21.169], [9.064, 4.286, 21.175], [0.316, 0.151, 20.878], [0.321, 6.876, 22.271], [7.278, 7.76, 18.538], [5.532, 6.754, 18.708], [7.319, 5.402, 20.89], [9.163, 10.245, 17.199], [7.319, 0.153, 20.884], [5.57, 5.732, 22.702], [0.3, 2.873, 20.686], [3.817, 1.623, 22.27], [2.075, 4.066, 19.015], [2.066, 0.483, 22.688], [4.923, 5.31, 14.953], [5.564, 2.921, 22.655], [3.745, 6.448, 17.067], [2.076, 8.176, 22.634], [3.835, 8.125, 20.682], [0.312, 1.624, 22.269], [0.378, 9.126, 16.958], [3.826, 6.878, 22.27], [0.4, 3.898, 16.988], [9.071, 8.173, 22.647], [1.979, 6.749, 18.733], [2.072, 5.736, 22.694], [2.059, 2.923, 22.636], [5.571, 9.538, 21.166], [1.959, 5.292, 17.195], [9.067, 0.478, 22.695], [3.82, 0.153, 20.876], [5.576, 8.174, 22.645], [9.095, 5.063, 17.386], [5.852, 0.033, 17.089], [5.57, 4.287, 21.178], [5.64, 9.328, 18.854], [3.794, 2.761, 18.573], [2.115, 1.568, 18.82], [5.325, 5.26, 17.225], [5.562, 0.478, 22.693], [9.236, 3.962, 19.009], [7.623, 1.141, 17.633], [7.315, 1.624, 22.277], [0.112, 1.11, 17.515], [9.066, 9.537, 21.168], [3.64, 3.866, 16.921], [9.074, 5.731, 22.699], [3.825, 2.874, 20.689], [2.047, 9.266, 19.052], [3.823, 5.4, 20.885], [3.747, 7.865, 18.562], [8.776, 0.897, 15.423], [5.398, 4.034, 18.869], [0.136, 6.386, 16.952], [9.058, 2.921, 22.653], [7.313, 2.871, 20.692], [2.069, 9.542, 21.162], [9.103, 9.298, 19.014], [0.317, 5.399, 20.884], [3.636, 9.314, 14.87], [7.26, 5.983, 16.944], [0.428, 2.751, 18.616], [8.993, 6.702, 18.787], [4.21, 1.032, 17.619], [7.531, 8.976, 16.9], [2.058, 0.06, 17.449], [3.502, 9.052, 16.954], [0.315, 8.124, 20.685], [7.323, 6.878, 22.277], [0.256, 7.801, 18.546], [7.325, 8.122, 20.687], [4.46, 2.746, 14.639], [0.563, 7.108, 14.209], [3.995, 2.81, 10.559], [7.324, 5.124, 14.337], [6.192, 1.764, 15.743], [5.487, 9.662, 15.329], [7.339, 8.975, 14.204], [4.053, 9.886, 12.945], [4.783, 1.942, 12.444], [2.912, 8.472, 12.199], [3.569, 9.138, 9.425], [0.418, 0.766, 14.354]]}, "structure_after_r2SCAN": {"cell_angstrom": [10.5, 10.5, 28.0], "elements": "O O O O O O Si Si Si O O O Si O Si Si Si Si O O O O O Si O O O Si O O Si O O O Si O O O Si O O Si O O O O O Si Si O Si O O O O O Si O O Si O Si O Si Si Si O O Si O O O O Hf Hf O Hf Hf O O Hf O O O Hf O O O O O O O Hf O Hf O O O O O Hf Hf O O O Hf Hf Hf O Hf O Hf O O O Hf O Hf O O O O O Hf O O O O O Hf O O Hf O Hf O O O Hf O O Hf Hf O Na Na Na Na O O Na O O Li Li Na", "tags": "110011000000110100011000011101011011011011000001000010111000010101010111122221121222212121222121212221222112111121121212212111122212111111112212111111111111", "positions_angstrom": [[8.881, 6.602, 12.976], [2.942, 5.16, 10.375], [2.245, 6.961, 6.085], [9.739, 0.756, 5.298], [0.691, 1.037, 11.185], [7.374, 10.137, 9.959], [4.377, 3.445, 6.866], [8.325, 4.834, 6.647], [2.793, 5.748, 7.013], [3.972, 4.904, 6.234], [1.731, 2.239, 8.937], [9.006, 8.667, 5.626], [7.346, 1.994, 15.957], [1.934, 0.411, 15.205], [6.05, 4.673, 8.875], [7.82, 0.233, 11.422], [5.438, 9.182, 6.703], [8.047, 7.608, 6.423], [8.058, 1.578, 7.069], [1.555, 3.343, 11.338], [3.666, 7.743, 10.613], [2.16, 9.079, 7.836], [0.265, 2.458, 6.875], [9.608, 6.411, 8.658], [4.755, 3.789, 8.427], [7.126, 3.84, 9.818], [0.673, 5.718, 11.923], [0.314, 9.966, 11.501], [3.973, 8.956, 6.027], [8.846, 4.251, 11.838], [6.451, 1.424, 6.947], [7.954, 1.837, 11.306], [3.157, 7.477, 13.926], [10.213, 9.863, 7.506], [9.513, 5.774, 11.806], [9.802, 2.918, 9.829], [1.187, 9.284, 5.428], [5.446, 5.902, 9.706], [3.247, 5.879, 14.269], [9.506, 5.06, 7.759], [9.312, 6.182, 10.209], [2.018, 4.865, 11.684], [5.422, 9.258, 8.346], [1.712, 4.614, 7.485], [3.032, 2.526, 6.753], [6.487, 8.022, 6.296], [5.645, 2.652, 6.235], [3.864, 6.398, 9.848], [9.346, 2.083, 6.209], [3.34, 6.514, 8.326], [2.411, 8.58, 6.3], [6.914, 4.845, 7.494], [6.541, 10.424, 12.384], [8.411, 7.38, 8.032], [0.586, 9.388, 9.971], [9.192, 10.015, 11.839], [0.766, 2.369, 10.312], [0.404, 7.352, 8.429], [8.251, 6.157, 5.71], [1.647, 2.975, 7.507], [6.047, 0.08, 6.143], [4.939, 0.431, 12.134], [5.942, 1.275, 8.48], [8.401, 3.241, 10.661], [10.173, 9.781, 5.885], [5.919, 10.424, 9.358], [8.738, 3.546, 5.725], [4.755, 0.104, 10.45], [0.667, 8.96, 8.449], [7.931, 3.496, 15.896], [1.143, 9.174, 12.573], [3.094, 4.973, 12.861], [1.822, 5.503, 14.944], [1.68, 4.231, 20.894], [8.677, 4.225, 20.901], [-0.072, 0.09, 20.603], [-0.066, 6.815, 21.996], [6.912, 7.724, 18.274], [5.178, 6.722, 18.449], [6.931, 5.34, 20.616], [8.786, 10.204, 16.931], [6.931, 0.091, 20.61], [5.183, 5.671, 22.427], [-0.087, 2.812, 20.412], [3.43, 1.562, 21.996], [1.682, 4.021, 18.74], [1.678, 0.422, 22.413], [4.686, 5.335, 14.836], [5.177, 2.859, 22.38], [3.392, 6.395, 16.841], [1.688, 8.115, 22.359], [3.447, 8.064, 20.407], [-0.076, 1.563, 21.995], [-0.019, 9.082, 16.685], [3.438, 6.817, 21.995], [0.082, 3.816, 16.661], [8.684, 8.112, 22.373], [1.606, 6.697, 18.473], [1.684, 5.675, 22.419], [1.672, 2.861, 22.362], [5.184, 9.476, 20.891], [1.621, 5.252, 16.946], [8.68, 0.417, 22.42], [3.433, 0.091, 20.601], [5.188, 8.113, 22.37], [8.752, 5.049, 17.113], [5.49, 0.08, 16.932], [5.183, 4.226, 20.903], [5.232, 9.278, 18.584], [3.394, 2.72, 18.319], [1.701, 1.529, 18.565], [4.99, 5.22, 17.012], [5.175, 0.416, 22.418], [8.877, 3.937, 18.715], [7.303, 1.146, 17.44], [6.927, 1.563, 22.003], [-0.286, 1.107, 17.195], [8.679, 9.476, 20.894], [3.269, 3.82, 16.659], [8.686, 5.669, 22.424], [3.438, 2.812, 20.414], [1.648, 9.21, 18.786], [3.435, 5.339, 20.611], [3.363, 7.838, 18.283], [8.296, 0.874, 15.175], [5.02, 3.959, 18.617], [-0.203, 6.344, 16.667], [8.671, 2.86, 22.378], [6.926, 2.81, 20.418], [1.682, 9.481, 20.887], [8.715, 9.261, 18.731], [-0.07, 5.337, 20.61], [3.173, 9.437, 14.626], [6.92, 5.944, 16.686], [0.047, 2.719, 18.354], [8.635, 6.672, 18.506], [3.801, 0.954, 17.45], [7.13, 8.974, 16.634], [1.654, 0.033, 17.194], [2.966, 8.962, 16.635], [-0.072, 8.062, 20.41], [6.936, 6.817, 22.002], [-0.102, 7.763, 18.287], [6.937, 8.061, 20.412], [4.15, 2.837, 14.441], [0.236, 7.204, 14.328], [3.928, 2.824, 10.507], [7.009, 5.404, 14.184], [5.777, 1.882, 15.66], [4.998, 9.823, 15.19], [6.996, 9.317, 14.297], [3.898, 9.905, 12.759], [4.713, 1.963, 12.358], [2.833, 8.309, 12.15], [3.497, 9.229, 9.622], [-0.05, 2.047, 15.028]]}, "run_times": ["melt and quench of 2 cells with the learned potential PET-MAD, 64 runs (156 atoms): 2,071 to 7,393 s each on 4 vCPUs (AMD EPYC, Intel Xeon).", "r²SCAN relaxation, 126 runs (156 atoms): 105 to 1,042 s each on 16 vCPUs (AMD EPYC, Intel Xeon).", "HSE06 single point, 4 runs (156 atoms): 309 to 415 s each on 16 vCPUs (AMD EPYC)."]}